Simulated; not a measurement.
{"step": "CH3CH2CH2* → CH3CH2CH* + H*", "face": "Al₃Sc(111)", "about": "Part of a network of reactions for the thermal atomic layer deposition of Al3Sc on itself. The slab was cut from the crystal at rev-vdW-DF2's lattice (a = 4.094 Å), and is 7.3 Å thick, with its lowest 50% of atoms held and Al and Sc outermost. In rev-vdW-DF2 it had the lowest surface energy of 9 endings of 5 low-index faces that aren't polar, each in its smallest cell, at chemical potentials midway between those of the film's equilibria with its two neighbouring solids. In rev-vdW-DF2's tests of this slab with Cl, CO and an adatom, a finer k-mesh than the energies' moved an energy of adsorption by up to 0.03 eV (2.3%), a wider cell (where the site was the same) by 0.04 eV (2.8%), and more held layers by 0.11 eV (7.6%), where the percentages are of those energies' mean size.", "method": "Plane-wave PAW DFT in our DFT code. rev-vdW-DF2 made the structures and vibrations, from starts that learned potentials proposed, and r²SCAN+rVV10, optB88-vdW and RPBE are single points on those structures. optB88-vdW is close kin to rev-vdW-DF2, so their agreement shows little, and RPBE has no dispersion, so it binds large fragments too weakly. A star marks what is adsorbed. Each fragment is alone in its cell on a clean face, where a film that grows is crowded and rough. Energies are electronic, with no zero-point energy unless they say so. The slab is Al48Sc16, with its lowest 32 atoms held, in a cell of 1.16 nm² by 25 Å, with a dipole correction. Its k-mesh is 2×2 shifted for structures and 3×3 shifted for energies, which are extrapolated from a Gaussian smearing of 0.2 eV. Each energy had a search for lower electronic states. rev-vdW-DF2's also tested for a magnet, and the other methods have spin only where it found one. Wavenumbers are with the slab held still, so by the reduced mass the stretch of a bond to one of its atoms is too low, by up to about half where that atom is much the lighter. Reactants and products are each at their lowest found, and apart, from runs that aren't among those timed here. Atoms count as bonded within 1.22 times the sum of their covalent radii plus 0.1 Å, and hollows of different stacking aren't told apart.", "search": "The learned potential PET-MAD began 18 scans and 40 guesses with the bonds half made, and refined the lowest, which it also tried at 24 other places. Another learned potential climbed from 32 copies of the lowest tops. DFT tried 3 of the lowest paths, and a lower one may exist. Moves between sites and conformers are taken to be faster than the step. One calculator jumped between all these structures, which is the likely cause of any warning on its trajectory's energy.", "known_errors": ["Against 15 barriers of small molecules on Ru, Rh, Ir and NiAl, derived from measurements (three are those of functionals that match molecular beams, one of them RPBE), the mean absolute error was 0.41 eV (46% of the mean size) in rev-vdW-DF2, 0.50 (55%) in r²SCAN+rVV10, 0.35 (39%) in optB88-vdW and 0.16 (18%) in RPBE. On average rev-vdW-DF2 put the 7 from the gas 0.56 eV (77%) too low, the 5 splittings on the surface 0.29 eV (31%) too low and the 3 recombinations 0.28 eV (22%) too high. In rev-vdW-DF2, 29 differences between them of over 0.2 eV (0.87 on average) were 58% off, and 86% had the right sign. So rev-vdW-DF2 missed our pass mark (0.2 eV and 25%, with differences under 50% off and 85% right in sign). RPBE met it. Trends between faces are barely tested. No measured case had a halogen, a precursor or a large ligand, or was on Mo or a silicide.", "A random 162 steps were searched again on PET-MAD alone, about three times as hard and from another seed. In rev-vdW-DF2 its top was over 0.1 eV lower (about 14% of a typical barrier) in 24, and that much higher in 11. Only 10 of the lower ones were converged saddles that lead to the products, and those were at most 0.5 eV lower.", "As a test of the program alone, VASP made r²SCAN+rVV10 single points on the same structures for 1099 steps of smaller fragments without spin. Its barriers differed from our DFT code's by a mean 0.004 eV (0.6% of their mean size), and by at most 0.03."], "outcome": "The top is a saddle that was converged on DFT's forces, with a negative curvature along its mode. DFT relaxations from its two sides gave the structures before and after it. Those could stop at 0.05 eV/Å, so either may be a shelf and no true minimum.", "top_above_the_reactants_eV": {"rev-vdW-DF2": 0.92, "r²SCAN+rVV10": 0.96, "optB88-vdW": 0.94, "RPBE": 1.06, "range": "0.14 eV, 14% of their mean size (0.04 eV without RPBE)"}, "reaction_energy_eV": {"rev-vdW-DF2": -0.35, "r²SCAN+rVV10": -0.41, "optB88-vdW": -0.37, "RPBE": -0.18, "range": "0.23 eV, 70% of their mean size (0.06 eV without RPBE)", "signs": "agree"}, "rates": {"about": "By transition-state theory, at kT/h over the highest in free energy of the top and the two sides, with no tunnelling, diffusion or count of equivalent paths. Where two fragments meet, a constant is per site, and is to be multiplied by both coverages. The adsorbate's atoms vibrate harmonically on a rigid slab, with imaginary modes and those under 50 cm⁻¹ raised to that, which understates the entropy of what is loosely bound.", "°C": [200, 300, 400], "forward": {"rev-vdW-DF2_zero_point_change_to_the_top_eV": -0.17, "rev-vdW-DF2_prefactor_over_the_top_at_300_°C_per_s": "4.5e+12", "log10_rate_constant_per_s": {"rev-vdW-DF2": [4.6, 6.0, 7.1], "r²SCAN+rVV10": [4.2, 5.7, 6.8], "optB88-vdW": [4.3, 5.8, 6.9], "RPBE": [3.1, 4.8, 6.0], "range": [1.5, 1.2, 1.1], "range_without_RPBE": [0.4, 0.3, 0.3]}}, "backward": {"rev-vdW-DF2_zero_point_change_to_the_top_eV": -0.02, "rev-vdW-DF2_prefactor_over_the_top_at_300_°C_per_s": "1.4e+13", "log10_rate_constant_per_s": {"rev-vdW-DF2": [-0.2, 2.2, 3.8], "r²SCAN+rVV10": [-1.3, 1.3, 3.1], "optB88-vdW": [-0.7, 1.7, 3.5], "RPBE": [0.1, 2.4, 4.0], "range": [1.4, 1.1, 0.9], "range_without_RPBE": [1.1, 0.9, 0.7]}}}, "in_rev-vdW-DF2": {"apart": {"CH3CH2CH2*": "C to 1 Al and 1 Sc; C to 1 Sc; H to 1 Sc (×2)", "CH3CH2CH*": "C to 2 Al and 1 Sc; C to 1 Sc; H to 1 Sc", "H*": "H to 2 Al and 1 Sc"}, "along_the_path": {"before": {"eV_against_the_top_on_the_structures_mesh": -0.92, "parting_C1–H2_Å": 1.1, "bonded": "C to 1 Al and 1 Sc; C to 1 Sc; H to 1 Sc (×2)"}, "top": {"eV_against_the_top_on_the_structures_mesh": 0.0, "parting_C1–H2_Å": 1.6, "bonded": "C to 2 Al and 1 Sc; H to 1 Al and 1 Sc; C to 1 Sc; H to 1 Sc"}, "after": {"eV_against_the_top_on_the_structures_mesh": -1.16, "parting_C1–H2_Å": 3.24, "bonded": "C to 2 Al and 1 Sc; H to 2 Al and 1 Sc; C to 1 Sc; H to 1 Sc"}}, "at_the_top": {"bonds_to_the_slab_Å": {"C1–Al(s)": [2.12, 2.48], "C1–Sc(s)": [2.27], "H2–Al(s)": [1.91], "H2–Sc(s)": [1.99], "C4–Sc(s)": [2.7], "H5–Sc(s)": [2.26]}, "own_bonds_Å": {"C1–C4": 1.53, "C4–C7": 1.53}, "bader_charge_e": -1.44, "bader_charges_e": {"C1": -0.96, "C4": 0.02, "C7": 0.03}, "work_function_eV": {"clean": 4.43, "with_it": 3.99}, "d_band_centre_of_the_bonded_atoms_when_clean_eV": 1.95, "largest_move_of_a_slab_atom_Å": 0.22, "wavenumbers_cm-1": "1118i 72 91 149 179 232 281 402 464 736 748 866 978 990 1026 1090 1161 1258 1266 1320 1356 1422 1436 1447 2661 2927 2932 2935 2999 3009", "structure_Å": "C1 0.00 0.00 1.44; H2 1.25 0.90 0.97; H3 -0.61 0.79 1.92; C4 0.80 -0.76 2.50; H5 1.59 -1.41 2.05; H6 1.36 -0.05 3.13; C7 -0.08 -1.66 3.37; H8 -0.84 -1.06 3.90; H9 0.52 -2.19 4.12; H10 -0.61 -2.40 2.76; Sc(s) 1.48 -0.76 -0.11; Al(s) -1.38 -0.83 0.06; Al(s) 0.08 1.85 -0.21"}}, "run_times": ["a search for a fragment's poses with the learned potential PET-MAD (74 atoms): 736 s on 16 vCPUs (AMD EPYC).", "a search for a step's saddles with the learned potential PET-MAD (74 atoms): 1,237 s on 16 vCPUs (AMD EPYC).", "rev-vdW-DF2 search for a saddle and its ends in our DFT code, with the learned potential PET-MAD choosing the steps (74 atoms): 633 s on 16 vCPUs (AMD EPYC).", "rev-vdW-DF2 relaxation of a slab in our DFT code (64 atoms): 17 s on 16 vCPUs (AMD EPYC).", "rev-vdW-DF2 single point on a slab in our DFT code, with a search for lower electronic states, 3 runs (64 to 74 atoms): 14 to 226 s each on 16 vCPUs (AMD EPYC).", "r²SCAN+rVV10 single point on a slab in our DFT code, with a search for lower electronic states, 2 runs (64 to 74 atoms): 59 to 121 s each on 16 vCPUs (AMD EPYC).", "optB88-vdW single point on a slab in our DFT code, with a search for lower electronic states, 2 runs (64 to 74 atoms): 23 to 45 s each on 16 vCPUs (AMD EPYC).", "RPBE single point on a slab in our DFT code, with a search for lower electronic states, 2 runs (64 to 74 atoms): 12 to 24 s each on 16 vCPUs (AMD EPYC).", "searches for saddles and their ends with a learned potential, and not DFT (74 atoms): 15 s on one shared H100.", "rev-vdW-DF2 force constants of an adsorbate by finite differences in our DFT code, 2 runs (74 atoms): 342 to 843 s each on 16 vCPUs (AMD EPYC)."]}